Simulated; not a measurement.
{"step": "HF* → F* + H*", "face": "MnP-type RhSi(011)", "about": "Part of a network of reactions for the thermal atomic layer deposition of RhSi on itself. The slab was cut from the crystal at rev-vdW-DF2's lattice (a = 5.570, b = 3.107, c = 6.393 Å), and is 7.0 Å thick, with its lowest 50% of atoms held and Si outermost. In rev-vdW-DF2 it had the lowest surface energy of 38 endings of 9 low-index faces that aren't polar, each in its smallest cell, at chemical potentials midway between those of the film's equilibria with its two neighbouring solids. In rev-vdW-DF2's tests of this slab with Cl, CO and an adatom, a finer k-mesh than the energies' moved an energy of adsorption by up to 0.02 eV (1.2%), and more held layers by 0.05 eV (3.8%), where the percentages are of those energies' mean size. The film is taken to be this form of the crystal, though it may grow in another, or be amorphous.", "method": "Plane-wave PAW DFT in our DFT code. rev-vdW-DF2 made the structures and vibrations, from starts that learned potentials proposed, and r²SCAN+rVV10, optB88-vdW and RPBE are single points on those structures. optB88-vdW is close kin to rev-vdW-DF2, so their agreement shows little, and RPBE has no dispersion, so it binds large fragments too weakly. A star marks what is adsorbed. Each fragment is alone in its cell on a clean face, where a film that grows is crowded and rough. Energies are electronic, with no zero-point energy unless they say so. The slab is Rh48Si48, with its lowest 48 atoms held, in a cell of 1.58 nm² by 22.5 Å, with a dipole correction. Its k-mesh is 2×2 shifted for structures and 2×2 shifted for energies, which are extrapolated from a Gaussian smearing of 0.2 eV. Each energy had a search for lower electronic states. rev-vdW-DF2's also tested for a magnet, and the other methods have spin only where it found one. Wavenumbers are with the slab held still, so by the reduced mass the stretch of a bond to one of its atoms is too low, by up to about half where that atom is much the lighter. Reactants and products are each at their lowest found, and apart, from runs that aren't among those timed here. Free molecules and solids were relaxed in rev-vdW-DF2 too, in cells and meshes of their own, and each method has one cutoff for them and the slab. Atoms count as bonded within 1.22 times the sum of their covalent radii plus 0.1 Å, and hollows of different stacking aren't told apart.", "search": "The learned potential PET-MAD began 18 scans and 40 guesses with the bonds half made, and refined the lowest, which it also tried at 24 other places. Another learned potential climbed from 32 copies of the lowest tops. DFT tried 3 of the lowest paths, and a lower one may exist. Moves between sites and conformers are taken to be faster than the step. One calculator jumped between all these structures, which is the likely cause of any warning on its trajectory's energy.", "known_errors": ["Against 15 barriers of small molecules on Ru, Rh, Ir and NiAl, derived from measurements (three are those of functionals that match molecular beams, one of them RPBE), the mean absolute error was 0.41 eV (46% of the mean size) in rev-vdW-DF2, 0.50 (55%) in r²SCAN+rVV10, 0.35 (39%) in optB88-vdW and 0.16 (18%) in RPBE. On average rev-vdW-DF2 put the 7 from the gas 0.56 eV (77%) too low, the 5 splittings on the surface 0.29 eV (31%) too low and the 3 recombinations 0.28 eV (22%) too high. In rev-vdW-DF2, 29 differences between them of over 0.2 eV (0.87 on average) were 58% off, and 86% had the right sign. So rev-vdW-DF2 missed our pass mark (0.2 eV and 25%, with differences under 50% off and 85% right in sign). RPBE met it. Trends between faces are barely tested. No measured case had a halogen, a precursor or a large ligand, or was on Mo or a silicide.", "A random 162 steps were searched again on PET-MAD alone, about three times as hard and from another seed. In rev-vdW-DF2 its top was over 0.1 eV lower (about 14% of a typical barrier) in 24, and that much higher in 11. Only 10 of the lower ones were converged saddles that lead to the products, and those were at most 0.5 eV lower.", "As a test of the program alone, VASP made r²SCAN+rVV10 single points on the same structures for 1099 steps of smaller fragments without spin. Its barriers differed from our DFT code's by a mean 0.004 eV (0.6% of their mean size), and by at most 0.03."], "outcome": "The top is a saddle that was converged on DFT's forces, with a negative curvature along its mode. DFT relaxations from its two sides gave the structures before and after it. Those could stop at 0.05 eV/Å, so either may be a shelf and no true minimum.", "top_above_the_reactants_eV": {"rev-vdW-DF2": 0.12, "r²SCAN+rVV10": 0.1, "optB88-vdW": 0.17, "RPBE": 0.26, "range": "0.16 eV, 98% of their mean size (0.07 eV without RPBE)"}, "top_above_the_free_molecule_eV": {"rev-vdW-DF2": -0.19, "r²SCAN+rVV10": -0.25, "optB88-vdW": -0.16, "RPBE": 0.15, "range": "0.40 eV, 213% of their mean size (0.09 eV without RPBE)", "signs": "differ, but only by RPBE's"}, "reaction_energy_eV": {"rev-vdW-DF2": -1.58, "r²SCAN+rVV10": -1.77, "optB88-vdW": -1.68, "RPBE": -1.51, "range": "0.26 eV, 16% of their mean size (0.19 eV without RPBE)", "signs": "agree"}, "rates": {"about": "By transition-state theory, at kT/h over the highest in free energy of the top and the two sides, with no tunnelling, diffusion or count of equivalent paths. Where two fragments meet, a constant is per site, and is to be multiplied by both coverages. The adsorbate's atoms vibrate harmonically on a rigid slab, with imaginary modes and those under 50 cm⁻¹ raised to that, which understates the entropy of what is loosely bound.", "°C": [200, 300, 400], "forward": {"rev-vdW-DF2_zero_point_change_to_the_top_eV": -0.08, "rev-vdW-DF2_prefactor_over_the_top_at_300_°C_per_s": "2.9e+11", "log10_rate_constant_per_s": {"rev-vdW-DF2": [11.1, 11.1, 11.1], "r²SCAN+rVV10": [11.3, 11.3, 11.3], "optB88-vdW": [10.5, 10.7, 10.8], "RPBE": [9.5, 9.8, 10.1], "range": [1.8, 1.5, 1.2], "range_without_RPBE": [0.8, 0.6, 0.5]}}, "backward": {"rev-vdW-DF2_zero_point_change_to_the_top_eV": -0.06, "rev-vdW-DF2_prefactor_over_the_top_at_300_°C_per_s": "9.5e+12", "log10_rate_constant_per_s": {"rev-vdW-DF2": [-4.5, -1.4, 0.7], "r²SCAN+rVV10": [-6.3, -2.9, -0.5], "optB88-vdW": [-6.1, -2.8, -0.4], "RPBE": [-5.3, -2.1, 0.2], "range": [1.8, 1.5, 1.2], "range_without_RPBE": [1.8, 1.5, 1.2]}}, "from_the_gas": {"about": "Of an ideal gas that is trapped at every collision, and then either leaves or takes this step, on 15 sites a nm².", "collisions_per_site_and_s_at_10_Pa": [18000.0, 16000.0, 15000.0], "log10_chance_per_collision": {"rev-vdW-DF2": [-0.2, -0.4, -0.6], "r²SCAN+rVV10": [-0.1, -0.2, -0.3], "optB88-vdW": [-0.4, -0.6, -0.8], "RPBE": [-3.4, -3.1, -3.0], "range": [3.3, 2.9, 2.7], "range_without_RPBE": [0.3, 0.4, 0.5]}}}, "in_rev-vdW-DF2": {"apart": {"HF*": "no bond to the slab", "F*": "F to 1 Si", "H*": "H to 1 Si"}, "along_the_path": {"before": {"eV_against_the_top_on_the_structures_mesh": -0.12, "parting_F1–H2_Å": 0.95, "bonded": "no bond to the slab"}, "top": {"eV_against_the_top_on_the_structures_mesh": 0.0, "parting_F1–H2_Å": 1.08, "bonded": "F to 1 Si"}, "after": {"eV_against_the_top_on_the_structures_mesh": -1.72, "parting_F1–H2_Å": 3.02, "bonded": "F to 1 Si; H to 2 Rh"}}, "at_the_top": {"bonds_to_the_slab_Å": {"F1–Si(s)": [2.0]}, "own_bonds_Å": {"F1–H2": 1.08}, "bader_charge_e": -0.25, "bader_charges_e": {"F1": -0.75, "H2": 0.5}, "work_function_eV": {"clean": 4.84, "with_it": 4.89}, "largest_move_of_a_slab_atom_Å": 0.05, "wavenumbers_cm-1": "362i 98 171 586 624 1577", "structure_Å": "F1 0.00 0.00 1.81; H2 0.75 0.46 1.17; Si(s) -0.95 -0.11 0.04"}}, "notes": ["No barrier was sought between the gas and its adsorbed state."], "run_times": ["a search for a fragment's poses with the learned potential PET-MAD (98 atoms): 181 s on 16 vCPUs (AMD EPYC).", "a search for a step's saddles with the learned potential PET-MAD (98 atoms): 1,117 s on 16 vCPUs (Intel Xeon).", "rev-vdW-DF2 search for a saddle and its ends in our DFT code, with the learned potential PET-MAD choosing the steps, 2 runs (98 atoms): 877 to 1,912 s each on 16 vCPUs (Intel Xeon).", "rev-vdW-DF2 relaxation of a slab in our DFT code (96 atoms): 34 s on 16 vCPUs (AMD EPYC).", "rev-vdW-DF2 single point on a slab in our DFT code, with a search for lower electronic states, 3 runs (96 to 98 atoms): 20 to 336 s each on 16 vCPUs (AMD EPYC, Intel Xeon).", "r²SCAN+rVV10 single point on a slab in our DFT code, with a search for lower electronic states, 2 runs (96 to 98 atoms): 98 to 356 s each on 16 vCPUs (AMD EPYC, Intel Xeon).", "optB88-vdW single point on a slab in our DFT code, with a search for lower electronic states, 2 runs (96 to 98 atoms): 34 to 85 s each on 16 vCPUs (AMD EPYC, Intel Xeon).", "RPBE single point on a slab in our DFT code, with a search for lower electronic states, 2 runs (96 to 98 atoms): 19 to 30 s each on 16 vCPUs (AMD EPYC).", "searches for saddles and their ends with a learned potential, and not DFT (98 atoms): 44 s on one shared H100.", "rev-vdW-DF2 force constants of an adsorbate by finite differences in our DFT code (98 atoms): 202 s on 16 vCPUs (AMD EPYC)."]}